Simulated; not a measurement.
{"formula": "Fe2CoCuN", "space_group": "P4/mmm", "property": "orbital make-up of the electronic states", "method": {"name": "r²SCAN, with Löwdin's projections of the states", "program": "our DFT code", "known_error": "In our tests on 61 crystals, our DFT code and VASP agreed within 0.05 eV on a centre and 1 point on a share nine times in ten, but another choice of orbitals often changes a share by 10 to 60% of itself, and typically moves a centre by 0.1 eV, or by 0.3 for an early metal's d and 0.7 for a metal's p."}, "notes": ["Our DFT code projects the states on free atoms' orbitals, made orthogonal by Löwdin's method, and our own script averages over energy, so counts and shares are approximate.", "A shell's centre is the mean energy of the middle 80% of its filled states, over all its element's atoms, and its marks are the means around their 10% and 90% points. Its count includes its share of the bonds, so a formally empty shell has one too.", "What a shell has below the lowest energy that is counted, as in the 2s bands of N, O and F, is left out, so its count can be short.", "Energies are from the Fermi level, and states are counted down to −12 eV. A shell may have gaps between its marks, so its centre is a mean and needn't be a level. Weight in a distant band can pull a mark far out, and the centre too.", "Densities of states are of both spins, and are converged to about 5%, except beside narrow peaks and in dips. Those at the Fermi level are averaged over about 0.1 eV, so beside a steep edge they take in its tail.", "The rest of the states lies in shells that aren't named, such as most elements' outer s, or in no orbital, as between the atoms. Most metals' empty p shells aren't projected on, so their neighbours' counts and shares take in part of that weight.", "The remaining notes are on the crystal's structure and ground state.", "r²SCAN can give a metal moments that are too large, or that the real one lacks, and can choose the wrong order."], "structure": {"cell": {"a": 3.778, "c": 3.751}, "sites": [["Fe", "2e", 0, 0.5, 0.5], ["Co", "1a", 0, 0, 0], ["Cu", "1c", 0.5, 0.5, 0], ["N", "1b", 0, 0, 0.5]], "relaxed_in": "r²SCAN", "starting_structure": "a calculated one from the Alexandria database"}, "values": {"filled_shells": {"Fe 3d": {"electrons_per_atom": 6.6, "centre_eV": -3.19, "lower_mark_eV": -5.9, "upper_mark_eV": -0.8}, "Co 3d": {"electrons_per_atom": 7.7, "centre_eV": -2.63, "lower_mark_eV": -5.4, "upper_mark_eV": -1.0}, "Cu 3d": {"electrons_per_atom": 9.7, "centre_eV": -3.09, "lower_mark_eV": -4.2, "upper_mark_eV": -2.0}, "N 2p": {"electrons_per_atom": 4.4, "centre_eV": -6.95, "lower_mark_eV": -8.6, "upper_mark_eV": -2.6}}, "states_at_the_fermi_level_per_eV_per_atom": 0.79, "mean_states_per_eV_per_atom_in_ranges_from_the_fermi_level": {"−1.5 to 0 eV": 0.71, "−0.3 to 0 eV": 0.67, "0 to 0.3 eV": 0.87, "0 to 1.5 eV": 0.76}, "shares_at_the_fermi_level_percent": {"Fe 3d": 60, "Co 3d": 24, "Cu 3d": 6, "N 2p": 3, "the rest": 8}, "states_at_the_fermi_level_per_eV_per_atom_of_its_element": {"Fe 3d": 1.17, "Co 3d": 0.96, "Cu 3d": 0.23, "N 2p": 0.11}}, "ground_state": {"method": "r²SCAN", "program": "our DFT code", "energy_above_hull_meV_per_atom": 158, "magnetic_order": "ferromagnetic"}, "notes_on_the_results": {"notes": ["Within 1.5 eV of the Fermi level the density of states, per eV and atom and averaged over about 0.1 eV, is highest (1.23) at +1.05 eV. It stays above half of that from +0.68 to +1.38 eV. Within 1.5 eV of the Fermi level it is lowest (0.40) at +0.45 eV."]}, "run_times": {"this_property": ["Our DFT code, r²SCAN single point with density of states (5 atoms, 10×10×10 k-mesh, 5,202-point k-mesh for the density of states, spin-polarised): 66 s on 16 vCPUs (AMD EPYC)."]}}